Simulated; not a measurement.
{"formula": "Ca2Rh5GaSi2", "space_group": "P4/mbm", "property": "optical response and colour of a metal", "method": {"name": "r²SCAN", "program": "dft", "known_error": "In our tests on 21 metals, its reflectance near 633 nm missed the measured one by 4 percentage points in the median, but by 19 to 28 in copper, TiN and AuAl₂, and in an earlier test by 38 in VN."}, "notes": ["The spectrum is that of independent particles, without local fields or spin–orbit coupling. The free electrons' damping isn't calculated, but taken as 0.1 eV. The transitions between bands are smeared by 0.1 eV, and their lifetimes, which would smooth peaks and dips, are left out.", "A reflectance is a flat surface's at normal incidence, and the colour is that of its mirror reflection in daylight. They and ε are means over polarisations. The film is free-standing and has that mean ε, and the sunlight is AM1.5G. The sphere is far smaller than the wavelength, and a value for a range is a mean over photon energy.", "The lowest plasmon is taken as the first energy at which ε₁ rises through zero with an ε₂ under 2, or under 5 if that zero is sharp. The strongest peak of energy loss can lie far higher. Over 8 eV ε₁ often grazes zero, so the plasmon can be many eV wide, and another zero could have counted. Its energy hasn't been tested against measurement."], "values": {"unscreened_plasma_energy_of_free_electrons_eV": 2.92, "least_unscreened_plasma_energy_over_polarisations_eV": 2.56, "polarisation_of_plasmon_and_onset": "along c", "lowest_plasmon_eV": 13.11, "interband_onset_eV": null, "reflectance_percent": {"450 nm": 43, "550 nm": 52, "633 nm": 52, "650 nm": 52}, "permittivity_at_633_nm": {"ε1": 1.9, "ε2": 18}, "interband_ε2": {"0.5 eV": 38, "0.75 eV": 30, "1 eV": 35, "1.25 eV": 27, "1.5 eV": 21, "2 eV": 18, "3 eV": 10, "5 eV": 8.1}, "colour_CIELAB": {"L*": 77, "a*": -1, "b*": 8, "C*": 8}, "sunlight_absorbed_by_an_opaque_piece_percent": 47, "daylight_through_a_10_nm_film_percent": 28, "width_of_hyperbolic_range_eV": 0.0, "absorption_of_a_small_sphere_in_water_um2_per_um3": {"400 to 700 nm": 19, "700 to 1350 nm": 5.7}, "mean_interband_ε2_from_800_to_2500_nm": 30}, "structure": {"cell": {"a": 9.933, "c": 3.192}, "sites": [["Ca", "4g", 0.1729, 0.6729, 0], ["Rh", "2c", 0, 0.5, 0.5], ["Rh", "8j", 0.0679, 0.207, 0.5], ["Ga", "2a", 0, 0, 0], ["Si", "4g", 0.3725, 0.8725, 0]], "relaxed_in": "r²SCAN", "starting_structure": "a calculated one from the Alexandria database"}, "ground_state": {"method": "r²SCAN", "program": "dft", "energy_above_hull_meV_per_atom": 24, "magnetic_order": "none"}, "notes_on_the_results": {"notes": ["The free electrons' plasma energy is 2.92 eV (2.6 across c and 3.5 along c). The plasmon is given for light polarised along c, where the crystal conducts best. That polarisation's ε₁ first rises through zero at 0.54 eV, but with an ε₂ of 30 that is too damped to count as a plasmon. The lowest zero that is sharp, or has little loss, is the plasmon at 13.11 eV.", "For light polarised along c, the ε₂ of the transitions between bands is already over 1 at 0.3 eV, the lowest energy that is looked at, so no onset is given. A clear window, in which it stays under 1 just above the plasmon, is looked for only where the plasmon lies under 5 eV.", "At 633 nm, by axis, ε is −2.7 + 19i across c and 11 + 16i along c. Depending on the polarisation, it reflects 56% across c and 44% along c, a contrast of 12 points.", "The absorption of a small sphere of it in water has no strong, clear peak between 0.5 and 5 eV, but rises to 45 μm² per μm³ by 5 eV. The sphere's plasmon needs ε₁ near −3.5 and a small ε₂.", "From 1.77 eV to 2.50 eV, ε₁ is negative for one polarisation and positive for another, and that is the widest of several such stretches. But to count as hyperbolic it has to be larger in size than ε₂ in both, and no such range is 0.05 eV wide. Within that stretch it comes nearest at 2.13 eV, where ε is −3.4 + 16i across c and 5.3 + 23i along c."]}, "run_times": {"this_property": ["r²SCAN single point with independent-particle optics (20 atoms, 180 k-points, 90-point k-mesh for the optics, 293 bands, k·p interpolation between the k-points): 5.9 min on 4 vCPUs (Intel Xeon)."]}}